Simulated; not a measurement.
{"formula": "InP", "space_group": "F-43m", "property": "phonon-limited carrier mobility", "of": {"carriers": "electrons"}, "method": {"name": "Iterated Boltzmann equation with all phonons and electron–phonon matrix elements in PBEsol at the structure given, dipoles and quadrupoles included, on bands that our own script fitted to HSE06's, without spin–orbit coupling", "program": "ABINIT 10.8.3, and our DFT code for HSE06's bands", "known_error": "It leaves out defects, dopants and two-phonon scattering, and in our tests on ten mobilities it gave 0.7 to 3.2 times the measured value, and typically 1.7 times."}, "caution": "Some of these results are doubtful; see the notes after them.", "structure": {"cell": {"a": 5.886}, "sites": [["In", "4a", 0, 0, 0], ["P", "4c", 0.25, 0.25, 0.25]], "relaxed_in": "r²SCAN+rVV10", "starting_structure": "a measured one from the Crystallography Open Database"}, "values": {"drift_mobility_300K_cm2_per_V_s": 4900, "weighted_mobility_300K_cm2_per_V_s": 130, "diffusion_coefficient_300K_cm2_per_s": 130, "momentum_relaxation_time_300K_fs": 270, "acoustic_branches_share_of_resistance_to_nearest_5_percent": 0, "conductivity_mass_300K_in_electron_masses": 0.095, "density_of_states_mass_of_all_valleys_300K_in_electron_masses": 0.088, "effective_density_of_states_300K_1e19_per_cm3": 0.066, "modelled_seebeck_coefficient_at_1e18_per_cm3_300K_microvolt_per_K": -150, "modelled_highest_power_factor_300K_microwatt_per_cm_K2": 15, "electronic_permittivity": 9.4, "static_permittivity": 12.3, "highest_phonon_energy_meV": 42}, "measured": ["The measured electron mass is 0.0788 mₑ, at 4.2 K, by cyclotron resonance (Kobori et al., Physical Review B, 2001).", "The measured static permittivity is 12.61, at room temperature, by infrared spectroscopy (quoted by Young and Frederikse, Journal of Physical and Chemical Reference Data, 1973).", "The measured electronic permittivity is 9.61, at 300 K (quoted by Skelton et al., arXiv:2005.00277, 2020).", "The measured electron mobility is 5400 cm²/(V s), the top of a range that begins at 4,200, near 300 K, on weakly doped n-type samples (quoted by the Ioffe Institute's archive of semiconductors).", "A static permittivity can change greatly with temperature where a phonon is soft.", "Defects scatter too, so a real sample's value tends to lie below a perfect crystal's."], "ground_state": {"method": "r²SCAN+rVV10", "program": "our DFT code", "energy_above_hull_meV_per_atom": 0, "magnetic_order": "none"}, "notes_on_the_results": {"notes": ["The electrons lie in one valley at Γ.", "The permittivities are PBEsol's, with its gap widened by 0.87 eV, as much as HSE06 widens it between PBEsol's edges. 1/ε∞ − 1/ε₀, together with the polar phonons' energy, sets how strongly those of long wavelength scatter. At shorter wavelengths the scattering keeps more of PBEsol's own screening.", "The Seebeck coefficient and the power factor are from a model with these carriers alone, in which the conductivity is a power of the energy, fitted to the Boltzmann equation's solution. The power factor is the highest within the doping that the model covers, at about 8 × 10¹⁷ per cm³. The model leaves out scattering by dopants, screening by their carriers, and phonon drag. In our tests on 19 samples of seven crystals, within the doping that it covers, it gave 0.3 to 1.4 times the measured Seebeck coefficients, and typically 0.8 times. It gave 1.2 to 6 times four measured power factors. With a third as many wavevectors the power factor is 18% higher.", "With PBEsol's own bands (conductivity mass 0.056 mₑ) and electronic permittivity (11.7), the mobility would be about 2.8 times as high. With a third as many wavevectors for the carriers, the mobility is 10% higher, so a finer mesh would probably lower it further.", "PBEsol's direct gap at the edge is only 0.55 eV, so it mixes the valence and conduction states too much, which tends to make the mobility too high.", "The remaining notes are on the crystal's structure and ground state.", "At its size, the gap in r²SCAN+rVV10 is typically 20 to 40% too narrow, by our tests, and can be under half the real one."]}, "run_times": {"this_property": ["ABINIT, PBEsol search for band valleys with its ground state (2 atoms): 27 s on 32 vCPUs (AMD EPYC).", "ABINIT, PBEsol DFPT electron–phonon coupling with its ground state and iterative Boltzmann mobilities (2 atoms, 4×4×4 q-mesh, k-meshes up to 132×132×132 near the band edge): 8.5 min on 32 vCPUs (AMD EPYC)."]}}